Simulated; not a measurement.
{"series": "insertion in a surface bond, as the site's atoms change (reaction: SiCl₂(g) + H* → SiHCl₂*; crystal: Si; face: (001)-2×1; cover of the other sites: H)", "what_changes": "the site's atoms", "about": "These values are gathered from the members' own records, and the series may have further members that aren't given here. A pair of members is compared in the methods that have both. The methods disagree on it if two put it in opposite orders, each by more than any stated margin, and it's otherwise too close to tell if one is within that margin. Signs are counted likewise. A percentage is null where the mean size is within the margin. Agreement between methods doesn't show that they're right.", "quantities": [{"quantity": "the barrier from the lowest earlier minimum on the surface to the saddle, in eV", "methods_and_checks": ["Plane-wave PAW DFT on slabs in the DFT code, with no zero-point terms. A learned potential proposed the structures, r²SCAN+rVV10 converged them, and any other method is a single point on those. This sort of step hasn't been checked against measurements. Where 17 of our saddles' energies from the gas were set against experiments, mostly for small molecules on silicon and metals, r²SCAN+rVV10 was off by 0.38 eV on average (70% of their mean size), and too low in 16. On the same structures the error was 0.30 eV (55%) in rev-vdW-DF2, 0.28 eV (51%) in RPBE. RPBE has no dispersion term, so can put a state that dispersion binds, as it does a large adsorbed molecule, far too high. The methods' agreement is therefore also counted without it."], "members": [{"member": "at a surface Ge atom next to Ge", "r²SCAN+rVV10": 0.58, "HSE06-D3(BJ)": 0.59, "rev-vdW-DF2": 0.64, "RPBE": 0.54, "ωB97M-V": 0.78}, {"member": "at a surface Ge atom next to Si", "r²SCAN+rVV10": 0.63, "HSE06-D3(BJ)": 0.64, "rev-vdW-DF2": 0.69, "RPBE": 0.58, "ωB97M-V": 0.82}, {"member": "at a surface Si atom", "r²SCAN+rVV10": 0.56, "HSE06-D3(BJ)": 0.74, "rev-vdW-DF2": 0.65, "RPBE": 0.47, "ωB97M-V": 0.81}], "agreement": {"margin": 0.03, "all methods but RPBE": {"on_each_member's_sign": {"agree": 3, "disagree": 0}, "on_each_pair's_order": {"agree": 1, "disagree": 1, "too_close_to_tell": 1}}, "all methods": {"on_each_member's_sign": {"agree": 3, "disagree": 0}, "on_each_pair's_order": {"agree": 1, "disagree": 2}}, "HSE06-D3(BJ) against r²SCAN+rVV10": {"on_each_member's_sign": {"agree": 3, "disagree": 0}, "on_each_pair's_order": {"agree": 1, "disagree": 1, "too_close_to_tell": 1}, "mean_difference": 0.0667, "mean_absolute_difference_as_percent_of_the_mean_size": 11.3, "mean_absolute_difference_in_changes_between_members_as_percent_of_their_mean_size": 242.9}, "rev-vdW-DF2 against r²SCAN+rVV10": {"on_each_member's_sign": {"agree": 3, "disagree": 0}, "on_each_pair's_order": {"agree": 2, "disagree": 0, "too_close_to_tell": 1}, "mean_difference": 0.07, "mean_absolute_difference_as_percent_of_the_mean_size": 11.9, "mean_absolute_difference_in_changes_between_members_as_percent_of_their_mean_size": 42.9}, "ωB97M-V against r²SCAN+rVV10": {"on_each_member's_sign": {"agree": 3, "disagree": 0}, "on_each_pair's_order": {"agree": 1, "disagree": 0, "too_close_to_tell": 2}, "mean_difference": 0.213, "mean_absolute_difference_as_percent_of_the_mean_size": 36.2, "mean_absolute_difference_in_changes_between_members_as_percent_of_their_mean_size": 85.7}, "RPBE against r²SCAN+rVV10": {"on_each_member's_sign": {"agree": 3, "disagree": 0}, "on_each_pair's_order": {"agree": 2, "disagree": 0, "too_close_to_tell": 1}, "mean_difference": -0.06, "mean_absolute_difference_as_percent_of_the_mean_size": 10.2, "mean_absolute_difference_in_changes_between_members_as_percent_of_their_mean_size": 71.4}}}, {"quantity": "the largest rise on the whole way from the reactants to the products, any desorption included, in eV", "methods_and_checks": ["Plane-wave PAW DFT on slabs in the DFT code, with no zero-point terms. A learned potential proposed the structures, r²SCAN+rVV10 converged them, and any other method is a single point on those. This sort of step hasn't been checked against measurements. Where 17 of our saddles' energies from the gas were set against experiments, mostly for small molecules on silicon and metals, r²SCAN+rVV10 was off by 0.38 eV on average (70% of their mean size), and too low in 16. On the same structures the error was 0.30 eV (55%) in rev-vdW-DF2, 0.28 eV (51%) in RPBE. RPBE has no dispersion term, so can put a state that dispersion binds, as it does a large adsorbed molecule, far too high. The methods' agreement is therefore also counted without it."], "members": [{"member": "at a surface Ge atom next to Ge", "r²SCAN+rVV10": 0.58, "HSE06-D3(BJ)": 0.59, "rev-vdW-DF2": 0.64, "RPBE": 0.75, "ωB97M-V": 0.78}, {"member": "at a surface Ge atom next to Si", "r²SCAN+rVV10": 0.63, "HSE06-D3(BJ)": 0.64, "rev-vdW-DF2": 0.69, "RPBE": 0.78, "ωB97M-V": 0.82}, {"member": "at a surface Si atom", "r²SCAN+rVV10": 0.56, "HSE06-D3(BJ)": 0.74, "rev-vdW-DF2": 0.65, "RPBE": 0.76, "ωB97M-V": 0.81}], "agreement": {"margin": 0.03, "all methods but RPBE": {"on_each_member's_sign": {"agree": 3, "disagree": 0}, "on_each_pair's_order": {"agree": 1, "disagree": 1, "too_close_to_tell": 1}}, "all methods": {"on_each_member's_sign": {"agree": 3, "disagree": 0}, "on_each_pair's_order": {"agree": 0, "disagree": 1, "too_close_to_tell": 2}}, "HSE06-D3(BJ) against r²SCAN+rVV10": {"on_each_member's_sign": {"agree": 3, "disagree": 0}, "on_each_pair's_order": {"agree": 1, "disagree": 1, "too_close_to_tell": 1}, "mean_difference": 0.0667, "mean_absolute_difference_as_percent_of_the_mean_size": 11.3, "mean_absolute_difference_in_changes_between_members_as_percent_of_their_mean_size": 242.9}, "rev-vdW-DF2 against r²SCAN+rVV10": {"on_each_member's_sign": {"agree": 3, "disagree": 0}, "on_each_pair's_order": {"agree": 2, "disagree": 0, "too_close_to_tell": 1}, "mean_difference": 0.07, "mean_absolute_difference_as_percent_of_the_mean_size": 11.9, "mean_absolute_difference_in_changes_between_members_as_percent_of_their_mean_size": 42.9}, "ωB97M-V against r²SCAN+rVV10": {"on_each_member's_sign": {"agree": 3, "disagree": 0}, "on_each_pair's_order": {"agree": 1, "disagree": 0, "too_close_to_tell": 2}, "mean_difference": 0.213, "mean_absolute_difference_as_percent_of_the_mean_size": 36.2, "mean_absolute_difference_in_changes_between_members_as_percent_of_their_mean_size": 85.7}, "RPBE against r²SCAN+rVV10": {"on_each_member's_sign": {"agree": 3, "disagree": 0}, "on_each_pair's_order": {"agree": 0, "disagree": 0, "too_close_to_tell": 3}, "mean_difference": 0.173, "mean_absolute_difference_as_percent_of_the_mean_size": 29.4, "mean_absolute_difference_in_changes_between_members_as_percent_of_their_mean_size": 71.4}}}, {"quantity": "the saddle's energy from the gas, in eV", "methods_and_checks": ["Plane-wave PAW DFT on slabs in the DFT code, with no zero-point terms. A learned potential proposed the structures, r²SCAN+rVV10 converged them, and any other method is a single point on those. This sort of step hasn't been checked against measurements. Where 17 of our saddles' energies from the gas were set against experiments, mostly for small molecules on silicon and metals, r²SCAN+rVV10 was off by 0.38 eV on average (70% of their mean size), and too low in 16. On the same structures the error was 0.30 eV (55%) in rev-vdW-DF2, 0.28 eV (51%) in RPBE. RPBE has no dispersion term, so can put a state that dispersion binds, as it does a large adsorbed molecule, far too high. The methods' agreement is therefore also counted without it."], "members": [{"member": "at a surface Ge atom next to Ge", "r²SCAN+rVV10": -0.05, "HSE06-D3(BJ)": -0.18, "rev-vdW-DF2": 0.06, "RPBE": 0.75, "ωB97M-V": 0.29}, {"member": "at a surface Ge atom next to Si", "r²SCAN+rVV10": -0.01, "HSE06-D3(BJ)": -0.15, "rev-vdW-DF2": 0.1, "RPBE": 0.78, "ωB97M-V": 0.31}, {"member": "at a surface Si atom", "r²SCAN+rVV10": -0.07, "HSE06-D3(BJ)": -0.2, "rev-vdW-DF2": 0.09, "RPBE": 0.76, "ωB97M-V": 0.26}], "agreement": {"margin": 0.03, "all methods but RPBE": {"on_each_member's_sign": {"agree": 0, "disagree": 3}, "on_each_pair's_order": {"agree": 0, "disagree": 0, "too_close_to_tell": 3}}, "all methods": {"on_each_member's_sign": {"agree": 0, "disagree": 3}, "on_each_pair's_order": {"agree": 0, "disagree": 0, "too_close_to_tell": 3}}, "HSE06-D3(BJ) against r²SCAN+rVV10": {"on_each_member's_sign": {"agree": 2, "disagree": 0, "too_close_to_tell": 1}, "on_each_pair's_order": {"agree": 1, "disagree": 0, "too_close_to_tell": 2}, "mean_difference": -0.133, "mean_absolute_difference_as_percent_of_the_mean_size": 307.7, "mean_absolute_difference_in_changes_between_members_as_percent_of_their_mean_size": 16.7}, "rev-vdW-DF2 against r²SCAN+rVV10": {"on_each_member's_sign": {"agree": 0, "disagree": 2, "too_close_to_tell": 1}, "on_each_pair's_order": {"agree": 1, "disagree": 0, "too_close_to_tell": 2}, "mean_difference": 0.127, "mean_absolute_difference_as_percent_of_the_mean_size": 292.3, "mean_absolute_difference_in_changes_between_members_as_percent_of_their_mean_size": 83.3}, "ωB97M-V against r²SCAN+rVV10": {"on_each_member's_sign": {"agree": 0, "disagree": 2, "too_close_to_tell": 1}, "on_each_pair's_order": {"agree": 1, "disagree": 0, "too_close_to_tell": 2}, "mean_difference": 0.33, "mean_absolute_difference_as_percent_of_the_mean_size": 761.5, "mean_absolute_difference_in_changes_between_members_as_percent_of_their_mean_size": 33.3}, "RPBE against r²SCAN+rVV10": {"on_each_member's_sign": {"agree": 0, "disagree": 2, "too_close_to_tell": 1}, "on_each_pair's_order": {"agree": 0, "disagree": 0, "too_close_to_tell": 3}, "mean_difference": 0.807, "mean_absolute_difference_as_percent_of_the_mean_size": 1861.5, "mean_absolute_difference_in_changes_between_members_as_percent_of_their_mean_size": 66.7}}}, {"quantity": "the adsorption energy, in eV", "methods_and_checks": ["Plane-wave PAW DFT on slabs in the DFT code, with no zero-point terms. A learned potential proposed the structures, r²SCAN+rVV10 converged them, and any other method is a single point on those. This sort of step hasn't been checked against measurements. Where 17 of our saddles' energies from the gas were set against experiments, mostly for small molecules on silicon and metals, r²SCAN+rVV10 was off by 0.38 eV on average (70% of their mean size), and too low in 16. On the same structures the error was 0.30 eV (55%) in rev-vdW-DF2, 0.28 eV (51%) in RPBE. RPBE has no dispersion term, so can put a state that dispersion binds, as it does a large adsorbed molecule, far too high. The methods' agreement is therefore also counted without it."], "members": [{"member": "at a surface Ge atom next to Ge", "r²SCAN+rVV10": -0.63, "HSE06-D3(BJ)": -0.77, "rev-vdW-DF2": -0.58, "RPBE": 0.21, "ωB97M-V": -0.5}, {"member": "at a surface Ge atom next to Si", "r²SCAN+rVV10": -0.64, "HSE06-D3(BJ)": -0.78, "rev-vdW-DF2": -0.59, "RPBE": 0.21, "ωB97M-V": -0.51}, {"member": "at a surface Si atom", "r²SCAN+rVV10": -0.63, "HSE06-D3(BJ)": -0.94, "rev-vdW-DF2": -0.56, "RPBE": 0.28, "ωB97M-V": -0.55}], "agreement": {"margin": 0.03, "all methods but RPBE": {"on_each_member's_sign": {"agree": 3, "disagree": 0}, "on_each_pair's_order": {"agree": 0, "disagree": 0, "too_close_to_tell": 3}}, "all methods": {"on_each_member's_sign": {"agree": 0, "disagree": 3}, "on_each_pair's_order": {"agree": 0, "disagree": 2, "too_close_to_tell": 1}}, "HSE06-D3(BJ) against r²SCAN+rVV10": {"on_each_member's_sign": {"agree": 3, "disagree": 0}, "on_each_pair's_order": {"agree": 0, "disagree": 0, "too_close_to_tell": 3}, "mean_difference": -0.197, "mean_absolute_difference_as_percent_of_the_mean_size": 31.1, "mean_absolute_difference_in_changes_between_members_as_percent_of_their_mean_size": null}, "rev-vdW-DF2 against r²SCAN+rVV10": {"on_each_member's_sign": {"agree": 3, "disagree": 0}, "on_each_pair's_order": {"agree": 0, "disagree": 0, "too_close_to_tell": 3}, "mean_difference": 0.0567, "mean_absolute_difference_as_percent_of_the_mean_size": 8.9, "mean_absolute_difference_in_changes_between_members_as_percent_of_their_mean_size": null}, "ωB97M-V against r²SCAN+rVV10": {"on_each_member's_sign": {"agree": 3, "disagree": 0}, "on_each_pair's_order": {"agree": 0, "disagree": 0, "too_close_to_tell": 3}, "mean_difference": 0.113, "mean_absolute_difference_as_percent_of_the_mean_size": 17.9, "mean_absolute_difference_in_changes_between_members_as_percent_of_their_mean_size": null}, "RPBE against r²SCAN+rVV10": {"on_each_member's_sign": {"agree": 0, "disagree": 3}, "on_each_pair's_order": {"agree": 0, "disagree": 0, "too_close_to_tell": 3}, "mean_difference": 0.867, "mean_absolute_difference_as_percent_of_the_mean_size": 136.8, "mean_absolute_difference_in_changes_between_members_as_percent_of_their_mean_size": null}}}, {"quantity": "the reaction energy, in eV", "methods_and_checks": ["Plane-wave PAW DFT on slabs in the DFT code, with no zero-point terms. A learned potential proposed the structures, r²SCAN+rVV10 converged them, and any other method is a single point on those. This sort of step hasn't been checked against measurements. Where 17 of our saddles' energies from the gas were set against experiments, mostly for small molecules on silicon and metals, r²SCAN+rVV10 was off by 0.38 eV on average (70% of their mean size), and too low in 16. On the same structures the error was 0.30 eV (55%) in rev-vdW-DF2, 0.28 eV (51%) in RPBE. RPBE has no dispersion term, so can put a state that dispersion binds, as it does a large adsorbed molecule, far too high. The methods' agreement is therefore also counted without it."], "members": [{"member": "at a surface Ge atom next to Ge", "r²SCAN+rVV10": -2.17, "HSE06-D3(BJ)": -2.31, "rev-vdW-DF2": -1.88, "RPBE": -1.22, "ωB97M-V": -1.99}, {"member": "at a surface Ge atom next to Si", "r²SCAN+rVV10": -2.17, "HSE06-D3(BJ)": -2.3, "rev-vdW-DF2": -1.87, "RPBE": -1.2, "ωB97M-V": -1.99}, {"member": "at a surface Si atom", "r²SCAN+rVV10": -2.03, "HSE06-D3(BJ)": -2.18, "rev-vdW-DF2": -1.74, "RPBE": -1.07, "ωB97M-V": -1.83}], "agreement": {"margin": 0.03, "all methods but RPBE": {"on_each_member's_sign": {"agree": 3, "disagree": 0}, "on_each_pair's_order": {"agree": 2, "disagree": 0, "too_close_to_tell": 1}}, "all methods": {"on_each_member's_sign": {"agree": 3, "disagree": 0}, "on_each_pair's_order": {"agree": 2, "disagree": 0, "too_close_to_tell": 1}}, "HSE06-D3(BJ) against r²SCAN+rVV10": {"on_each_member's_sign": {"agree": 3, "disagree": 0}, "on_each_pair's_order": {"agree": 2, "disagree": 0, "too_close_to_tell": 1}, "mean_difference": -0.14, "mean_absolute_difference_as_percent_of_the_mean_size": 6.6, "mean_absolute_difference_in_changes_between_members_as_percent_of_their_mean_size": 14.3}, "rev-vdW-DF2 against r²SCAN+rVV10": {"on_each_member's_sign": {"agree": 3, "disagree": 0}, "on_each_pair's_order": {"agree": 2, "disagree": 0, "too_close_to_tell": 1}, "mean_difference": 0.293, "mean_absolute_difference_as_percent_of_the_mean_size": 13.8, "mean_absolute_difference_in_changes_between_members_as_percent_of_their_mean_size": 7.1}, "ωB97M-V against r²SCAN+rVV10": {"on_each_member's_sign": {"agree": 3, "disagree": 0}, "on_each_pair's_order": {"agree": 2, "disagree": 0, "too_close_to_tell": 1}, "mean_difference": 0.187, "mean_absolute_difference_as_percent_of_the_mean_size": 8.8, "mean_absolute_difference_in_changes_between_members_as_percent_of_their_mean_size": 14.3}, "RPBE against r²SCAN+rVV10": {"on_each_member's_sign": {"agree": 3, "disagree": 0}, "on_each_pair's_order": {"agree": 2, "disagree": 0, "too_close_to_tell": 1}, "mean_difference": 0.96, "mean_absolute_difference_as_percent_of_the_mean_size": 45.2, "mean_absolute_difference_in_changes_between_members_as_percent_of_their_mean_size": 14.3}}}]}